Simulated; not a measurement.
{"defect": "a dangling bond on C, backed by three Si", "passivant": "Cl", "place": "1.1 Å into the 4H-SiC from interface 2, the C face, (000-1), of 4H-SiC under Al₂O₃", "stack": "Al₂O₃ on 4H-SiC(0001)", "series": ["one dangling bond's passivants (at H172, a dangling bond on C, backed by three Si) in a stack of Al₂O₃ on 4H-SiC(0001), by the passivant", "Cl on the dangling bonds in a stack of Al₂O₃ on 4H-SiC(0001)"], "model": "The clean cell has 285 atoms and is 11.1 × 11.1 Å in the plane. It repeats 12 Å of 4H-SiC and 12 Å of amorphous Al₂O₃, with no vacuum. The cell is a periodic stack of 12 Å of 4H-SiC(0001), at its own r²SCAN lattice in the plane, and 12 Å of amorphous Al₂O₃, of about 3.1 g/cm³. The channel's two faces have 13 Si–O, 7 C–Al, 6 C–O, 2 C–H and 2 Si–H bonds. The film has just enough oxygen to close every shell. The learned potentials NEP89 and PET-MAD melted the film and cooled it over about 90 ps, with restraints that kept the faces' chosen bonds, the layers and a small dipole, and kept it from crystallising. It was chosen from several such quenches for a clean gap and a weak field in the channel, in r²SCAN. r²SCAN made and undid 12 defects in it, to let it settle, and relaxed its atoms and its period. A real interface has many local structures, and this is only one model. The disorder of so small a cell leaves a built-in field of about 0.9 V/nm in the film, in HSE06, which shifts its levels with depth.", "method": "Plane-wave PAW DFT in our DFT code, with waves that fade out about a cutoff of 510 eV and end at 561, the one k-point (¼, ¼, ¼) and 0.01 eV of Gaussian smearing. The meta-GGA r²SCAN and the screened hybrid HSE06 each relaxed all the atoms, at a fixed lattice. The learned potential PET-MAD, which knows no charge, relaxed 12 starts of the bare defect and 86 with the passivant, and proposed their forms. Rough neutral single points, and then the relaxed states' orbitals, suggested which charges could be stable with the Fermi level between about -1.6 and 3.2 eV on HSE06's scale below. No charge past ±4 was tried, nor past ±2 in a cell that differs from the clean one only by an O atom or an added H. r²SCAN relaxed the likeliest forms, and any that were built by rule, with the charge +1, 0 or −1 when bare and 0, −1 or −2 with the passivant. In each charge that the passivated one held, it also relaxed any new form among the lowest two that another learned potential found from those forms and 32 or more distortions. For the passivated defect that search had two rounds, whose starts and forms are counted together, repeats included. The second had more and other distortions, and handed up to twice as many forms to r²SCAN. HSE06 relaxed the lowest of them, and further starts. Each charge's lowest state was then solved again with a free spin and a search for lower electronic states. A charge counts only if it stays at the defect, and its periodic images are removed by this study's own solution of Komsa and Pasquarello's model for layered dielectrics. The single points are only of the charges that HSE06 holds. So small a cell can't show a shallow level. A layer's band edges are calculated apart, in the same functional on a k-mesh, and lined up by the potential at its inner atoms. They are the bulk material's, and lack a thin layer's confinement, though a monolayer's are those of the lone sheet. A crystal's have r²SCAN's shift from spin–orbit coupling, which nothing else has, and a glass's lie in the tails of its bands. No energy has vibrations or temperature.", "known_errors": "Against 10 measured activation energies of H₂'s reaction with dangling bonds and of the H's loss, with zero-point terms, HSE06 was 0.35 eV off on average (16% of their size). That missed our marks, but beat predicting no change between like cases. The others' mean misses were: HISS 0.36 eV (17%), r²SCAN 0.39 eV (18%). At the Si and Ge of a channel, its barriers counted from H₂ in the gas were on average 0.33 eV too low (21%), and its energies to free an H atom 0.48 eV too high (18%). Some of the measured barriers count from H₂ dissolved in the oxide, which could move that first error by 0.1 eV (6%) either way. Those are all in Si, SiGe, SiC or SiO₂, and no other material's, passivant's or step's energy was checked. r²SCAN's anharmonic X–H stretches were on average 2.6% from 12 measured ones, some of them on free surfaces. That failed our check, as it did no better between like cases than predicting no change. Against 10 measured levels of dangling bonds at Si and SiC under SiO₂, HSE06 was 0.58 eV off on average (28% of the gap). That failed our check, as it did no better between like cases than predicting no change. On Si its +1/0 levels were on average 0.31 eV too low (28%), and its 0/−1 levels 0.13 eV too high (12%). On SiC those of a C adatom over a second-layer C, which may not be the measured centre, were 2.01 eV too high (62%). On the hollow site, which was tried afterwards, its +1/0 level was 0.43 eV too low (13%), and its 0/−1 level 0.92 eV too high (28%). Against 46 measured levels of main-group defects in bulk crystals, placed in the middle of such stacks' channels, HSE06 gave a value for 43, and was 0.13 eV off on average (7% of the gap). That missed our marks, but beat predicting no change between like cases. Against 24 measured levels of transition metals placed likewise, HSE06 was 0.18 eV off on average (13% of the gap). That passed our check. Against 9 measured levels in insulators, which are less surely assigned, HSE06 gave a value for 7, and was 0.54 eV off on average (8% of the insulator's calculated gap), mostly too low. That missed our marks, but beat predicting no change between like cases. Against 36 measured valence offsets at insulators, HSE06 was 0.73 eV off on average (36% of their size), mostly too low. That missed our marks, but beat predicting no change between like cases. HSE06's isotropic hyperfine couplings were a median of 22% from 9 measured ones. That missed our marks, but beat predicting no change between like cases. This stack's HSE06 barrier for holes from 4H-SiC into amorphous Al₂O₃, at its (0001) face, is 0.25 eV (14%) under one laboratory's measurement. This stack's HSE06 barrier for electrons from 4H-SiC into amorphous Al₂O₃, at its (0001) face, is 0.89 eV (57%) under one laboratory's measurement. A 4×4 k-mesh moved r²SCAN's formation energies of seven defects by up to 0.03 eV (about 1%) in a stack on Si that is 12 Å wide, and a Si vacancy's by 0.18 eV (about 5%) in one of 11 Å. The search for forms had one round unless the method says two, and it can miss a lower one, above all in a glass. After one round, a harder search put some charge over 0.1 eV lower in r²SCAN in 18 of 70 random defects, by 0.55 eV on average (19% of those formation energies) and up to 1.3. After two, a third round did so in 8 of 50 others, by 0.47 eV on average (23% of those formation energies) and up to 1.0. A state with fewer than two unpaired electrons had our DFT code's light search for lower electronic states, and its standard one lowered none of 180 such states. In 139 defects, VASP's r²SCAN levels on the same structures differed by 0.02 eV on average (0.8% of the first layer's HSE06 gap). In 73 cases drawn at random, a wider search from another seed found a passivated form over 0.1 eV lower in r²SCAN for 21, by up to 3.44 eV (74% of its binding energy). In 69 cases, VASP's r²SCAN binding energy on the same structures differed by 0.03 eV on average (0.5%).", "notes": ["The stack was built round an H atom at this site, so a larger passivant may have less room than one that was there as the insulator grew.", "In each charge the search preferred forms in which the passivant stays as a cap on that atom. One with other bonds can be lower.", "In HSE06 the passivant isn't only a cap, as it also bonds to other atoms: in charge 0, Al249 and Al261. Such a charge's energies aren't those of one bond.", "In HSE06's charge −1 the passivant has left the defect's own atoms, and bonds to Al176, Al193 and Al249.", "In HSE06's charge −2 the passivant has left the defect's own atoms, and bonds to Al176, Al193 and Al249.", "Where a charge has rebonded, that goes into its binding and reaction energies too.", "In HSE06 the conduction band of amorphous Al₂O₃ reaches into the gap of 4H-SiC, to 2.97 eV, so a level or a Fermi level over that lies in that band.", "Bare: At a level outside the gap of 4H-SiC, one of the two charges would in time give its carrier to those bands. It stays at the defect here, since this thin cell's gap is wider or its own atoms hold it.", "With the passivant: In HSE06's charge −1 and −2 every held start rebonded, so that the defect left the site at which it was made, or spread into the glass. A level to a charge that stayed includes that rearrangement, which needn't be undone when the carrier returns.", "With the passivant: In charge 0 the atoms ended in different forms in HSE06 and r²SCAN, so part of their difference is one of structure.", "With the passivant: In charge −1 it lies 0.3 Å into the amorphous Al₂O₃ from interface 2, the C face, (000-1), of 4H-SiC under Al₂O₃.", "With the passivant: In charge −2 it lies 0.5 Å into the amorphous Al₂O₃ from interface 2, the C face, (000-1), of 4H-SiC under Al₂O₃."], "conventions": "Edges, levels and orbitals count from each functional's own valence edge of 4H-SiC, where that layer comes nearest to the bare defect. A built-in field makes that edge vary with depth, which moves any energy that changes the charge. A binding energy is what it takes to remove the passivant, and a reaction energy is negative where passivation gives energy off. An energy at an edge or at mid-gap has the Fermi level there in 4H-SiC, and each defect in its lowest held charge. Atoms keep their numbers in the clean stack, added ones follow those, and z runs across the layers. Each near atom is at its periodic image nearest the defect, so a bond may cross the cell's edge. An IAO charge is an atom's charge in our DFT code's intrinsic atomic orbitals.", "band_edges_eV": {"HSE06": {"4H-SiC": {"valence": 0.0, "conduction": 3.13}, "amorphous Al₂O₃": {"valence": -2.47, "conduction": 2.97}}, "HISS": {"4H-SiC": {"valence": 0.0, "conduction": 3.67}, "amorphous Al₂O₃": {"valence": -2.8, "conduction": 3.71}}, "TASK": {"4H-SiC": {"valence": 0.0, "conduction": 2.96}, "amorphous Al₂O₃": {"valence": -2.29, "conduction": 3.83}}, "r²SCAN": {"4H-SiC": {"valence": 0.0, "conduction": 2.6}, "amorphous Al₂O₃": {"valence": -2.04, "conduction": 2.34}}, "G₀W₀ from HSE06, in the bulk crystal, on HSE06's scale, with no like correction to the defect's levels": {"known_error": "G₀W₀'s edges aren't shown to be better than the hybrids'. It has no vertex terms or vibrations, its gap of Si is 1.41 eV, or 26% over the 1.12 measured at room temperature, and a start from r²SCAN made seven crystals' gaps 6 to 15% narrower.", "4H-SiC": {"valence": -0.68, "conduction": 3.01}}}, "binding_energy_eV": {"against a free Cl atom": {"with both in charge 0": {"HSE06": 0.41, "HISS": 0.4, "r²SCAN": 0.3}, "with both in charge −1": {"HSE06": 1.08, "HISS": 1.32, "r²SCAN": 1.25}, "at the valence edge": {"HSE06": 0.41, "HISS": 0.4, "r²SCAN": 0.31}, "at mid-gap": {"HSE06": 1.08, "HISS": 1.32, "r²SCAN": 1.31}, "at the conduction edge": {"HSE06": 2.62, "HISS": 2.96, "r²SCAN": 2.61}}}, "reaction_energy_at_mid-gap_eV": {"exchanging atoms with Cl₂ molecules": {"HSE06": 0.23, "HISS": -0.11, "r²SCAN": -0.01}, "from HCl, giving off 1/2 H₂": {"HSE06": 1.21, "HISS": 0.91, "r²SCAN": 0.95}}, "effect on the gap of 4H-SiC": {"bare, it has a deep level in the gap; with the passivant, it has a deep level in the gap, with a charge that has rebonded": ["HSE06", "HISS", "TASK", "r²SCAN"]}, "lowest_held_charges_as_the_Fermi_level_rises_through_that_gap": {"bare": {"HSE06": ["0", "−1"], "HISS": ["0", "−1"], "TASK": ["0", "−1"], "r²SCAN": ["0", "−1"]}, "passivated": {"HSE06": ["0", "−1", "−2"], "HISS": ["0", "−1", "−2"], "TASK": ["−1", "−2"], "r²SCAN": ["−1", "−2"]}}, "charge_transition_levels_eV": {"bare": {"+1/0": {"HSE06": -0.11, "HISS": -0.06, "TASK": -0.37}, "0/−1": {"HSE06": 1.27, "HISS": 1.71, "TASK": 0.77, "r²SCAN": 0.94}}, "passivated": {"0/−1": {"HSE06": 0.6, "HISS": 0.79, "TASK": -0.23, "r²SCAN": -0.01}, "−1/−2": {"HSE06": 1.6, "HISS": 2.03, "TASK": 1.16, "r²SCAN": 1.24}}}, "agreement_of_the_functionals": {"spread_of_the_binding_energy_at_mid-gap": "0.24 eV, or 22% of HSE06's binding energy", "all_give_the_reaction_with_the_elements_one_sign": false}, "bare_at_mid-gap_in_HSE06": [{"charge": "−1", "net_spin_moment_mu_B": 0, "atoms": [{"atom": "C14", "bonds_angstrom": {"Si28": 1.824, "Si26": 1.85, "Si29": 1.853, "Al261": 2.332}, "bond_angles_degrees": [72.5, 107.5, 108.7, 108.9, 114.3, 134.2], "iao_charge": -1.11, "iao_charge_in_the_clean_stack": -0.97}], "new_bonds_angstrom": {"C14–Al261": 2.33, "O256–Al261": 2.27}, "largest_move_of_a_host_atom_angstrom": {"within 5 Å": 0.64, "beyond": 0.22}, "localised_orbitals": [{"eV": 0.4, "spin": "both", "filling": 1.0, "share_on_the_near_atoms": 0.59, "largest_shares": {"C14": 0.23, "C3": 0.05, "O168": 0.04}}], "included_correction_for_periodic_images_eV": 0.11}], "passivated_in_HSE06": [{"charge": "0", "net_spin_moment_mu_B": 0, "atoms": [{"atom": "Cl286", "bonds_angstrom": {"C14": 1.772, "Al261": 2.381, "Al249": 2.527}, "bond_angles_degrees": [101.8, 113.7, 127.6], "iao_charge": 0.26}, {"atom": "C14", "bonds_angstrom": {"Cl286": 1.772, "Si28": 1.881, "Si26": 1.884, "Si29": 1.893}, "bond_angles_degrees": [96.8, 98.5, 112.5, 113.6, 113.9, 118.2], "iao_charge": -0.8, "iao_charge_in_the_clean_stack": -0.97}, {"atom": "O154", "bonds_angstrom": {"Si139": 1.637, "Al221": 1.811}, "bond_angles_degrees": [129.1], "iao_charge": -0.87, "iao_charge_in_the_clean_stack": -0.85}, {"atom": "Al274", "bonds_angstrom": {"O199": 1.817, "O189": 1.835, "O257": 1.854, "O153": 1.863}, "bond_angles_degrees": [81.0, 94.5, 101.3, 104.6, 108.3, 149.2], "iao_charge": 1.37, "iao_charge_in_the_clean_stack": 1.34}, {"atom": "O159", "bonds_angstrom": {"Si144": 1.622, "Al197": 1.785}, "bond_angles_degrees": [127.7], "iao_charge": -0.9, "iao_charge_in_the_clean_stack": -0.86}, {"atom": "Al221", "bonds_angstrom": {"O154": 1.811, "O223": 1.833, "O238": 1.915, "O199": 1.989, "O155": 1.998}, "iao_charge": 1.31, "iao_charge_in_the_clean_stack": 1.28}, {"atom": "O178", "bonds_angstrom": {"Al207": 1.758, "Al249": 1.833, "Al251": 1.909}, "bond_angles_degrees": [92.4, 112.9, 148.9], "iao_charge": -0.89, "iao_charge_in_the_clean_stack": -0.9}, {"atom": "Al183", "bonds_angstrom": {"O282": 1.8, "O252": 1.827, "O276": 1.903, "O256": 1.913, "O212": 1.976}, "iao_charge": 1.34, "iao_charge_in_the_clean_stack": 1.34}], "new_bonds_angstrom": {"C14–Cl286": 1.77, "O156–Al248": 2.07, "O170–Al244": 2.24, "O178–Al251": 1.91, "Al183–O256": 1.91, "Al186–O272": 2.15, "Al197–O278": 2.14, "Al249–Cl286": 2.53, "Al261–Cl286": 2.38}, "broken_bonds_angstrom": {"O154–Al274": 2.39, "O159–Al221": 2.78, "O178–Al183": 2.6, "Al193–O256": 3.19, "Al197–O238": 2.46}, "largest_move_of_a_host_atom_angstrom": {"within 5 Å": 0.91, "beyond": 0.45}, "included_correction_for_periodic_images_eV": 0.0}, {"charge": "−1", "net_spin_moment_mu_B": 1, "atoms": [{"atom": "Cl286", "bonds_angstrom": {"Al193": 2.287, "Al176": 2.367, "Al249": 2.369}, "bond_angles_degrees": [112.2, 121.5, 124.0], "iao_charge": -0.08}, {"atom": "C14", "bonds_angstrom": {"Si28": 1.845, "Si26": 1.851, "Si29": 1.852}, "bond_angles_degrees": [113.5, 114.5, 116.5], "iao_charge": -0.83, "iao_charge_in_the_clean_stack": -0.97}, {"atom": "O159", "bonds_angstrom": {"Si144": 1.622, "Al197": 1.791}, "bond_angles_degrees": [126.9], "iao_charge": -0.9, "iao_charge_in_the_clean_stack": -0.86}, {"atom": "Al221", "bonds_angstrom": {"O154": 1.832, "O223": 1.836, "O238": 1.939, "O199": 1.962, "O155": 1.993}, "iao_charge": 1.3, "iao_charge_in_the_clean_stack": 1.28}, {"atom": "O178", "bonds_angstrom": {"Al207": 1.722, "Al249": 1.813, "Al251": 1.941}, "bond_angles_degrees": [81.2, 117.2, 152.3], "iao_charge": -0.91, "iao_charge_in_the_clean_stack": -0.9}, {"atom": "Al183", "bonds_angstrom": {"O282": 1.801, "O252": 1.857, "O212": 1.874, "O256": 1.878, "O276": 1.914}, "iao_charge": 1.31, "iao_charge_in_the_clean_stack": 1.34}, {"atom": "Al193", "bonds_angstrom": {"O190": 1.769, "O180": 1.783, "O240": 1.797, "O266": 1.872, "Cl286": 2.287}, "iao_charge": 1.25, "iao_charge_in_the_clean_stack": 1.32}, {"atom": "O256", "bonds_angstrom": {"Al183": 1.878, "Al207": 1.887, "Al270": 1.93, "Al176": 2.043}, "bond_angles_degrees": [88.0, 92.1, 96.7, 107.0, 115.2, 145.4], "iao_charge": -0.86, "iao_charge_in_the_clean_stack": -0.88}], "new_bonds_angstrom": {"O156–Al248": 2.11, "O166–Al249": 1.98, "O170–Al244": 2.09, "Al176–Cl286": 2.37, "O178–Al251": 1.94, "Al183–O256": 1.88, "Al193–Cl286": 2.29, "Al197–O278": 2.23, "Al207–O256": 1.89, "Al249–Cl286": 2.37, "Al254–O282": 1.86, "O256–Al270": 1.93}, "broken_bonds_angstrom": {"O159–Al221": 2.7, "O178–Al183": 3.05, "Al193–O256": 4.87, "Al197–O238": 2.36, "Al207–O282": 3.7, "Al249–O256": 3.5}, "largest_move_of_a_host_atom_angstrom": {"within 5 Å": 2.82, "beyond": 0.36}, "hirshfeld_spins": {"C14": 0.58}, "hyperfine_couplings_MHz": [{"atom": "C14", "isotope": "C-13", "isotropic": 92.9, "principal_values": [29.0, 29.1, 220.5]}, {"atom": "C41", "isotope": "C-13", "isotropic": 24.0, "principal_values": [18.8, 19.0, 34.2]}, {"atom": "Si26", "isotope": "Si-29", "isotropic": 31.6, "principal_values": [30.7, 31.0, 33.2]}, {"atom": "Si29", "isotope": "Si-29", "isotropic": 29.7, "principal_values": [28.8, 29.1, 31.2]}], "localised_orbitals": [{"eV": 2.25, "spin": "down", "filling": 0.0, "share_on_the_near_atoms": 0.84, "largest_shares": {"C14": 0.54}}], "included_correction_for_periodic_images_eV": 0.06, "near_atoms_angstrom": {"C14": [-0.21, -0.08, 0.81], "Si29": [0.22, 1.66, 1.27], "Si28": [1.06, -1.31, 1.31], "Si26": [-1.96, -0.6, 1.13], "Cl286": [1.06, 0.63, -2.13], "Al261": [1.01, -2.07, -1.28], "O266": [-0.65, -1.73, -1.98], "O168": [2.56, -1.08, -0.79], "O173": [-0.75, 2.68, -0.8], "C4": [1.85, 2.23, 0.54], "C13": [0.67, -2.96, 0.48], "C15": [-1.07, 2.85, 0.6], "O190": [-1.84, 0.91, -2.35], "Al193": [-0.79, -0.27, -3.14], "Al249": [1.04, 2.82, -1.24], "C44": [0.21, 1.66, 3.14], "C43": [1.07, -1.31, 3.15], "C41": [-1.94, -0.57, 3.04], "Al176": [3.03, -0.57, -2.64], "O240": [-0.26, 0.66, -4.58], "O178": [2.36, 3.49, -2.28], "O180": [-1.84, -1.15, -4.28], "O256": [3.8, 1.32, -2.78], "O276": [2.82, -0.22, -4.44], "Al207": [3.97, 2.99, -1.93], "Al251": [1.01, 4.86, -2.59], "Al183": [3.24, 1.65, -4.54], "O252": [1.75, 2.41, -5.35], "Al270": [5.45, 0.52, -3.38], "O212": [3.85, 3.42, -4.6], "O282": [4.91, 1.17, -5.0], "O223": [1.55, 2.24, -9.19], "O199": [3.97, 0.54, -9.27], "O238": [3.83, 3.54, -9.39], "Al221": [3.04, 1.98, -10.22], "O154": [2.99, 0.57, -11.4], "O155": [2.08, 3.3, -11.36], "Al197": [-5.51, 4.61, -10.55], "Si144": [5.36, 3.16, 11.24], "O159": [5.19, 3.1, -11.42]}}, {"charge": "−2", "net_spin_moment_mu_B": 0, "atoms": [{"atom": "Cl286", "bonds_angstrom": {"Al193": 2.302, "Al176": 2.339, "Al249": 2.365}, "bond_angles_degrees": [114.1, 122.2, 123.4], "iao_charge": -0.06}, {"atom": "C14", "bonds_angstrom": {"Si28": 1.801, "Si26": 1.831, "Si29": 1.838}, "bond_angles_degrees": [108.4, 109.8, 110.5], "iao_charge": -1.14, "iao_charge_in_the_clean_stack": -0.97}, {"atom": "O159", "bonds_angstrom": {"Si144": 1.621, "Al197": 1.793}, "bond_angles_degrees": [127.3], "iao_charge": -0.9, "iao_charge_in_the_clean_stack": -0.86}, {"atom": "Al221", "bonds_angstrom": {"O154": 1.827, "O223": 1.835, "O238": 1.939, "O199": 1.971, "O155": 1.996}, "iao_charge": 1.3, "iao_charge_in_the_clean_stack": 1.28}, {"atom": "O178", "bonds_angstrom": {"Al207": 1.725, "Al249": 1.822, "Al251": 1.942}, "bond_angles_degrees": [81.3, 115.4, 152.3], "iao_charge": -0.91, "iao_charge_in_the_clean_stack": -0.9}, {"atom": "Al183", "bonds_angstrom": {"O282": 1.803, "O252": 1.861, "O256": 1.874, "O212": 1.874, "O276": 1.911}, "iao_charge": 1.31, "iao_charge_in_the_clean_stack": 1.34}, {"atom": "Al193", "bonds_angstrom": {"O190": 1.765, "O180": 1.788, "O240": 1.802, "O266": 1.842, "Cl286": 2.302}, "iao_charge": 1.26, "iao_charge_in_the_clean_stack": 1.32}, {"atom": "O256", "bonds_angstrom": {"Al183": 1.874, "Al207": 1.885, "Al270": 1.917, "Al176": 2.059}, "bond_angles_degrees": [88.1, 92.5, 96.8, 107.5, 116.3, 143.9], "iao_charge": -0.87, "iao_charge_in_the_clean_stack": -0.88}], "new_bonds_angstrom": {"O156–Al248": 2.1, "O166–Al249": 1.98, "O170–Al244": 2.08, "Al176–Cl286": 2.34, "O178–Al251": 1.94, "Al183–O256": 1.87, "Al193–Cl286": 2.3, "Al197–O278": 2.22, "Al207–O256": 1.89, "Al249–Cl286": 2.36, "Al254–O282": 1.85, "O256–Al270": 1.92}, "broken_bonds_angstrom": {"O159–Al221": 2.7, "O178–Al183": 3.02, "Al193–O256": 4.91, "Al197–O238": 2.34, "Al207–O282": 3.71, "Al249–O256": 3.49}, "largest_move_of_a_host_atom_angstrom": {"within 5 Å": 2.82, "beyond": 0.37}, "localised_orbitals": [{"eV": 0.88, "spin": "both", "filling": 1.0, "share_on_the_near_atoms": 0.7, "largest_shares": {"C14": 0.48}}], "included_correction_for_periodic_images_eV": 0.38}], "higher_forms_with_the_passivant": {"charge 0": {"HSE06": [{"eV_higher": 0.06, "net_spin_moment_mu_B": 0, "new_bonds_angstrom": {"C14–Cl286": 1.78, "O167–Al261": 1.86, "O178–Al251": 1.88, "Al183–O256": 1.9, "Al186–O272": 2.17, "O198–Al214": 1.97, "Al249–Cl286": 2.6}, "broken_bonds_angstrom": {"O167–Al214": 2.86, "O178–Al183": 2.68, "Al193–O256": 3.34, "Al261–O266": 3.36}}], "r²SCAN": [{"eV_higher": 0.04, "net_spin_moment_mu_B": 0, "new_bonds_angstrom": {"C14–Cl286": 1.8, "O167–Al261": 1.86, "O178–Al251": 1.88, "Al183–O256": 1.9, "Al186–O272": 2.16, "O198–Al214": 1.97, "Al249–Cl286": 2.6}, "broken_bonds_angstrom": {"O167–Al214": 2.86, "O178–Al183": 2.69, "Al193–O256": 3.33, "Al261–O266": 3.34}}, {"eV_higher": 0.6, "net_spin_moment_mu_B": 0, "new_bonds_angstrom": {"C14–Cl286": 1.85, "Al193–Cl286": 2.51, "Al245–O266": 2.2, "Al261–Cl286": 2.36}, "broken_bonds_angstrom": {"Al193–O266": 3.85}}]}, "charge −1": {"r²SCAN": [{"eV_higher": 1.57, "net_spin_moment_mu_B": 1, "new_bonds_angstrom": {"O178–Al251": 2.0, "Al183–O256": 2.25, "Al193–Cl286": 2.17, "Al245–O266": 1.94, "Al261–Cl286": 2.27, "Al280–Cl286": 2.6}, "broken_bonds_angstrom": {"O168–Al261": 2.37, "O178–Al183": 2.3, "Al193–O266": 4.09}}, {"eV_higher": 1.7, "net_spin_moment_mu_B": 1, "new_bonds_angstrom": {"O178–Al251": 1.87, "Al183–O256": 1.84, "Al186–O272": 2.25, "Al193–Cl286": 2.23, "Al249–Cl286": 2.4, "Al261–Cl286": 2.31}, "broken_bonds_angstrom": {"O178–Al183": 2.74, "Al193–O256": 3.5}}]}, "charge −2": {"r²SCAN": [{"eV_higher": 1.79, "net_spin_moment_mu_B": 0, "new_bonds_angstrom": {"O166–Al261": 1.98, "O168–Al214": 2.0, "O178–Al251": 1.81, "Al183–O240": 2.19, "Al183–O256": 1.85, "Al186–O272": 2.08, "Al193–Cl286": 2.07, "Al224–O229": 2.25, "Al245–O266": 1.84, "Al280–Cl286": 2.44}, "broken_bonds_angstrom": {"O168–Al261": 3.37, "O178–Al183": 3.03, "Al183–O212": 3.1, "Al188–O219": 2.92, "Al193–O256": 2.69, "Al193–O266": 4.29}}]}}, "run_times": ["r²SCAN relaxation in our DFT code, 7 runs (284 to 285 atoms): 49 to 166 s each on 16 vCPUs (AMD EPYC, Intel Xeon).", "search of the defect's forms with the learned potential PET-MAD, 3 runs (284 to 285 atoms): 451 to 971 s each on 16 vCPUs (AMD EPYC, Intel Xeon).", "r²SCAN single point with a search for lower states in our DFT code, 4 runs (284 to 285 atoms): 80 to 241 s each on 16 vCPUs (AMD EPYC, Intel Xeon).", "r²SCAN rough single points on the proposed forms in our DFT code, 7 runs (284 to 285 atoms): 28 to 214 s each on 16 vCPUs (AMD EPYC, Intel Xeon).", "HSE06 relaxation in our DFT code, 4 runs (284 to 285 atoms): 221 to 418 s each on 16 vCPUs (AMD EPYC, Intel Xeon).", "HSE06 single point with a search for lower states in our DFT code, 4 runs (284 to 285 atoms): 27 to 33 s each on one H200.", "HISS single point with a search for lower states in our DFT code, 4 runs (284 to 285 atoms): 41 to 77 s each on one H200.", "TASK single point with a search for lower states in our DFT code, 4 runs (284 to 285 atoms): 85 to 245 s each on 16 vCPUs (AMD EPYC, Intel Xeon).", "r²SCAN relaxation in our DFT code, 17 runs (285 atoms): 11 to 25 s each on one H100.", "relaxations with a learned potential, and not DFT, 6 runs (285 atoms): 8 to 21 s each on one shared H100.", "r²SCAN single point with a search for lower states in our DFT code, 3 runs (285 atoms): 11 to 15 s each on one H100.", "HSE06 relaxation in our DFT code, 4 runs (285 atoms): 17 to 32 s each on one H100.", "HSE06 single point with a search for lower states in our DFT code, 3 runs (285 atoms): 37 to 40 s each on one H100.", "HISS single point with a search for lower states in our DFT code, 3 runs (285 atoms): 49 to 64 s each on one H100.", "TASK single point with a search for lower states in our DFT code, 3 runs (285 atoms): 11 to 18 s each on one H100."]}